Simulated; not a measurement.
{"series": "Added H atoms in amorphous In–Ga–Zn oxide (In:Ga:Zn = 4:2:3)", "what_changes": "the site", "about": "These values are gathered from the members' own records, and the series may have further members that aren't given here. A pair of members is compared in the methods that have both. The methods disagree on it if two put it in opposite orders, each by more than any stated margin, and it's otherwise too close to tell if one is within that margin. Signs are counted likewise. A percentage is null where the mean size is within the margin. Agreement between methods doesn't show that they're right.", "quantities": [{"quantity": "the level (+1/−1) from the conduction edge, in eV", "methods_and_checks": ["Plane-wave PAW DFT, in periodic amorphous cells of about 72 metal atoms that a learned potential quenched and r²SCAN relaxed. r²SCAN found the structures, and the hybrids are single points there. DD-PBE0 has 1/ε∞ of exact exchange, and HISS is a double range-separated hybrid. \"HSE06, relaxed\" is no single point, but has each structure converged again in HSE06. At each charge DFT relaxed starting structures about the site, and for a full shell that stayed there a learned potential proposed more. The lowest form at the site was taken, which needn't be the lowest in the cell. Where hops were searched, it then settled, step by step, into any lower minimum that it reaches with its electrons kept, either over less than 0.2 eV or, if that minimum is no hop away, by a way no higher than its lowest hop. Values are for the settled form unless they say otherwise. H was searched throughout one sphere, of radius 3.5 Å about an O, so its forms lie at different places. At +1 it's a hydroxyl. At −1 it was searched as H⁻ on metal, and separately as a hydroxyl beside two electrons that metals trap within 4.2 Å of the H, and a level takes the lower of those in each method unless it says otherwise. That second search mostly began by drawing two metals together as the O between them made way. It had no learned potential, hops or settling, so how fast its form arises is unknown, and charge 0 wasn't started from it. A formation energy has the Fermi level at the conduction edge, counts O from ½O₂ and H from ½H₂ at rest, and has Kumagai and Oba's correction for a charge's images. A level (q/q′) is the Fermi level at which those charges tie. Levels are counted from the same method's conduction edge in the perfect cell, with its atoms at rest, so a negative one is in the gap and a positive one in the band. A site that has no such form, as one that traps nothing, has no value. From each method's conduction edge, 29 levels lay on average 0.57 eV higher in r²SCAN than in the RPA with G₀W₀'s edge, and 0.40 higher in HSE06 (19 and 14% of G₀W₀'s gap). DD-PBE0's and HISS's differed from the RPA's by 2 and 5% of it (root mean squares), though their gaps are 17% wider. In a larger sample r²SCAN's offset from the RPA was about 60% greater in Ga₂O₃ than in In-rich films, and HSE06's 35% (from seven and eight levels), so both probably understate a fall in levels with Ga. Shallow forms may ionise in a larger cell, and are commonest in films with little Ga. We found no measured thermodynamic level or formation energy of this defect in an amorphous film, so those and their trends with composition are unchecked. r²SCAN and HSE06 make H a shallow donor in crystalline ZnO, In₂O₃ and β-Ga₂O₃, as H or muonium is observed to be, while DD-PBE0 and HISS put its (+1/−1) level 0.3 eV under β-Ga₂O₃'s conduction edge. In dense amorphous InGaZnO₄ each method makes the lowest H⁺ stabler than the lowest H⁻ up to the conduction edge, in all eight cells, and in HSE06 no neutral atom was stable at any of 58 sites, as measured carriers and muons imply. A hydroxyl beside two trapped electrons, which was searched after that check, is stabler than the cell's lowest H⁺ at the edge in one of them in DD-PBE0 and HISS, and in none in r²SCAN or HSE06. With no bar set, H⁻'s filled level there (at the 50 or so sites where it stood out from the valence band) was on average 27% shallower in HSE06 than a measured state that grows with H but may be OH's, and 3 to 6% deeper in HISS and DD-PBE0. Five of hydrogen's harmonic wavenumbers in crystalline ZnO and In₂O₃ were 5.3% from measured ones in r²SCAN (root mean square, with the stretches' anharmonicity taken out), which just misses our bar of 5%. HSE06's gap of amorphous InGaZnO₄ is 21% under measured ones, and DD-PBE0's and HISS's are 8 to 9% over."], "members": [{"member": "cell 1, site 120", "note": "Its trapped form is shallow in r²SCAN.", "r²SCAN": 1.22, "HSE06": 1.12, "DD-PBE0": 0.79, "HISS": 0.88, "HSE06, relaxed": 1.06}, {"member": "cell 1, site 121", "r²SCAN": 1.07, "HSE06": 0.88, "DD-PBE0": 0.52, "HISS": 0.6}, {"member": "cell 1, site 167", "note": "Its trapped form is shallow in r²SCAN.", "r²SCAN": 1.21, "HSE06": 1.01, "DD-PBE0": 0.66, "HISS": 0.75, "HSE06, relaxed": 0.99}, {"member": "cell 1, site 87", "note": "Its trapped form is shallow in r²SCAN.", "r²SCAN": 1.13, "HSE06": 0.98, "DD-PBE0": 0.64, "HISS": 0.75, "HSE06, relaxed": 0.94}, {"member": "cell 2, site 107", "note": "Its trapped form is shallow in r²SCAN.", "r²SCAN": 0.95, "HSE06": 0.8, "DD-PBE0": 0.45, "HISS": 0.58, "HSE06, relaxed": 0.77}, {"member": "cell 2, site 113", "r²SCAN": 1.05, "DD-PBE0": 0.49, "HSE06, relaxed": 0.81}, {"member": "cell 2, site 73", "note": "Its trapped form is shallow in r²SCAN.", "r²SCAN": 0.87, "HSE06": 0.73, "DD-PBE0": 0.38, "HISS": 0.45, "HSE06, relaxed": 0.69}, {"member": "cell 2, site 78", "note": "Its trapped form is shallow in r²SCAN.", "r²SCAN": 0.98, "HSE06": 0.77, "DD-PBE0": 0.41, "HISS": 0.47, "HSE06, relaxed": 0.73}, {"member": "cell 3, site 123", "note": "Its defect led to a lower form of the cell. Its trapped form is shallow in r²SCAN.", "r²SCAN": 0.59, "HSE06": 0.26, "DD-PBE0": -0.13, "HISS": -0.28, "HSE06, relaxed": 0.22}, {"member": "cell 3, site 147", "note": "Its trapped form is shallow in r²SCAN.", "r²SCAN": 0.73, "HSE06": 0.49, "DD-PBE0": 0.13, "HISS": 0.07, "HSE06, relaxed": 0.45}, {"member": "cell 3, site 149", "r²SCAN": 0.76, "HSE06": 0.62, "HISS": 0.27}, {"member": "cell 3, site 76", "r²SCAN": 0.81, "HSE06": 0.64, "DD-PBE0": 0.29, "HISS": 0.38, "HSE06, relaxed": 0.61}, {"member": "cell 4, site 127", "r²SCAN": 1.11, "HSE06": 1.01, "DD-PBE0": 0.65, "HISS": 0.72, "HSE06, relaxed": 0.97}, {"member": "cell 4, site 132", "note": "Its trapped form is shallow in r²SCAN.", "r²SCAN": 0.91, "HSE06": 0.67, "HISS": 0.32, "HSE06, relaxed": 0.63}, {"member": "cell 4, site 166", "r²SCAN": 1.0, "HSE06": 0.79, "DD-PBE0": 0.43, "HISS": 0.54, "HSE06, relaxed": 0.76}, {"member": "cell 4, site 80", "note": "Its defect led to a lower form of the cell. Its trapped form is shallow in r²SCAN.", "r²SCAN": 0.77, "HSE06": 0.68, "DD-PBE0": 0.37, "HISS": 0.4, "HSE06, relaxed": 0.62}, {"member": "cell 5, site 151", "note": "Its trapped form is shallow in r²SCAN.", "r²SCAN": 1.17, "HSE06": 0.95, "DD-PBE0": 0.6, "HISS": 0.68, "HSE06, relaxed": 0.92}, {"member": "cell 5, site 72", "note": "Its trapped form is shallow in r²SCAN.", "r²SCAN": 0.87, "HSE06": 0.65, "DD-PBE0": 0.29, "HISS": 0.34, "HSE06, relaxed": 0.6}, {"member": "cell 5, site 95", "note": "Its trapped form is shallow in r²SCAN.", "r²SCAN": 1.24, "HSE06": 1.09, "DD-PBE0": 0.74, "HISS": 0.87, "HSE06, relaxed": 1.04}, {"member": "cell 5, site 96", "r²SCAN": 0.88, "HSE06": 0.66, "DD-PBE0": 0.3, "HSE06, relaxed": 0.63}, {"member": "cell 6, site 136", "note": "Its trapped form is shallow in r²SCAN.", "r²SCAN": 0.8, "HSE06": 0.62, "DD-PBE0": 0.26, "HSE06, relaxed": 0.58}, {"member": "cell 6, site 152", "r²SCAN": 0.89, "HSE06": 0.71, "DD-PBE0": 0.35, "HISS": 0.45, "HSE06, relaxed": 0.65}, {"member": "cell 6, site 86", "r²SCAN": 0.97, "HSE06": 0.87, "DD-PBE0": 0.52, "HISS": 0.65, "HSE06, relaxed": 0.82}, {"member": "cell 6, site 97", "r²SCAN": 1.15, "HSE06": 0.94, "DD-PBE0": 0.57, "HISS": 0.62, "HSE06, relaxed": 0.88}]}, {"quantity": "the level (+1/−1) from the conduction edge once each charge has made the most downhill of its lowest few hops, if any, in eV", "methods_and_checks": ["Plane-wave PAW DFT, in periodic amorphous cells of about 72 metal atoms that a learned potential quenched and r²SCAN relaxed. r²SCAN found the structures, and the hybrids are single points there. DD-PBE0 has 1/ε∞ of exact exchange, and HISS is a double range-separated hybrid. \"HSE06, relaxed\" is no single point, but has each structure converged again in HSE06. At each charge DFT relaxed starting structures about the site, and for a full shell that stayed there a learned potential proposed more. The lowest form at the site was taken, which needn't be the lowest in the cell. Where hops were searched, it then settled, step by step, into any lower minimum that it reaches with its electrons kept, either over less than 0.2 eV or, if that minimum is no hop away, by a way no higher than its lowest hop. Values are for the settled form unless they say otherwise. H was searched throughout one sphere, of radius 3.5 Å about an O, so its forms lie at different places. At +1 it's a hydroxyl. At −1 it was searched as H⁻ on metal, and separately as a hydroxyl beside two electrons that metals trap within 4.2 Å of the H, and a level takes the lower of those in each method unless it says otherwise. That second search mostly began by drawing two metals together as the O between them made way. It had no learned potential, hops or settling, so how fast its form arises is unknown, and charge 0 wasn't started from it. A formation energy has the Fermi level at the conduction edge, counts O from ½O₂ and H from ½H₂ at rest, and has Kumagai and Oba's correction for a charge's images. A level (q/q′) is the Fermi level at which those charges tie. Levels are counted from the same method's conduction edge in the perfect cell, with its atoms at rest, so a negative one is in the gap and a positive one in the band. A site that has no such form, as one that traps nothing, has no value. From each method's conduction edge, 29 levels lay on average 0.57 eV higher in r²SCAN than in the RPA with G₀W₀'s edge, and 0.40 higher in HSE06 (19 and 14% of G₀W₀'s gap). DD-PBE0's and HISS's differed from the RPA's by 2 and 5% of it (root mean squares), though their gaps are 17% wider. In a larger sample r²SCAN's offset from the RPA was about 60% greater in Ga₂O₃ than in In-rich films, and HSE06's 35% (from seven and eight levels), so both probably understate a fall in levels with Ga. Shallow forms may ionise in a larger cell, and are commonest in films with little Ga. We found no measured thermodynamic level or formation energy of this defect in an amorphous film, so those and their trends with composition are unchecked. r²SCAN and HSE06 make H a shallow donor in crystalline ZnO, In₂O₃ and β-Ga₂O₃, as H or muonium is observed to be, while DD-PBE0 and HISS put its (+1/−1) level 0.3 eV under β-Ga₂O₃'s conduction edge. In dense amorphous InGaZnO₄ each method makes the lowest H⁺ stabler than the lowest H⁻ up to the conduction edge, in all eight cells, and in HSE06 no neutral atom was stable at any of 58 sites, as measured carriers and muons imply. A hydroxyl beside two trapped electrons, which was searched after that check, is stabler than the cell's lowest H⁺ at the edge in one of them in DD-PBE0 and HISS, and in none in r²SCAN or HSE06. With no bar set, H⁻'s filled level there (at the 50 or so sites where it stood out from the valence band) was on average 27% shallower in HSE06 than a measured state that grows with H but may be OH's, and 3 to 6% deeper in HISS and DD-PBE0. Five of hydrogen's harmonic wavenumbers in crystalline ZnO and In₂O₃ were 5.3% from measured ones in r²SCAN (root mean square, with the stretches' anharmonicity taken out), which just misses our bar of 5%. HSE06's gap of amorphous InGaZnO₄ is 21% under measured ones, and DD-PBE0's and HISS's are 8 to 9% over."], "members": [{"member": "cell 1, site 120", "note": "Its trapped form is shallow in r²SCAN.", "r²SCAN": 1.22, "HSE06": 1.12, "DD-PBE0": 0.79, "HISS": 0.88, "HSE06, relaxed": 1.06}, {"member": "cell 1, site 121", "r²SCAN": 1.07, "HSE06": 0.88, "DD-PBE0": 0.52, "HISS": 0.6}, {"member": "cell 1, site 167", "note": "Its trapped form is shallow in r²SCAN.", "r²SCAN": 1.21, "HSE06": 1.01, "DD-PBE0": 0.66, "HISS": 0.75, "HSE06, relaxed": 0.99}, {"member": "cell 1, site 87", "note": "Its trapped form is shallow in r²SCAN.", "r²SCAN": 1.13, "HSE06": 0.98, "DD-PBE0": 0.64, "HISS": 0.75, "HSE06, relaxed": 0.94}, {"member": "cell 2, site 107", "note": "Its trapped form is shallow in r²SCAN.", "r²SCAN": 1.02, "HSE06": 0.86, "DD-PBE0": 0.51, "HISS": 0.63, "HSE06, relaxed": 0.82}, {"member": "cell 2, site 113", "r²SCAN": 1.05, "DD-PBE0": 0.49, "HSE06, relaxed": 0.81}, {"member": "cell 2, site 73", "note": "Its trapped form is shallow in r²SCAN.", "r²SCAN": 0.87, "HSE06": 0.73, "DD-PBE0": 0.38, "HISS": 0.45, "HSE06, relaxed": 0.69}, {"member": "cell 2, site 78", "note": "Its trapped form is shallow in r²SCAN.", "r²SCAN": 0.98, "HSE06": 0.77, "DD-PBE0": 0.41, "HISS": 0.47, "HSE06, relaxed": 0.73}, {"member": "cell 3, site 123", "note": "Its defect led to a lower form of the cell. Its trapped form is shallow in r²SCAN.", "r²SCAN": 0.59, "HSE06": 0.26, "DD-PBE0": -0.13, "HISS": -0.28, "HSE06, relaxed": 0.22}, {"member": "cell 3, site 147", "note": "Its trapped form is shallow in r²SCAN.", "r²SCAN": 0.73, "HSE06": 0.49, "DD-PBE0": 0.13, "HISS": 0.07, "HSE06, relaxed": 0.45}, {"member": "cell 3, site 149", "r²SCAN": 0.76, "HSE06": 0.62, "HISS": 0.27}, {"member": "cell 3, site 76", "r²SCAN": 0.9, "HSE06": 0.72, "DD-PBE0": 0.36, "HISS": 0.41, "HSE06, relaxed": 0.69}, {"member": "cell 4, site 127", "r²SCAN": 1.11, "HSE06": 1.01, "DD-PBE0": 0.65, "HISS": 0.72, "HSE06, relaxed": 0.97}, {"member": "cell 4, site 132", "note": "Its trapped form is shallow in r²SCAN.", "r²SCAN": 0.91, "HSE06": 0.67, "HISS": 0.32, "HSE06, relaxed": 0.63}, {"member": "cell 4, site 166", "r²SCAN": 1.0, "HSE06": 0.79, "DD-PBE0": 0.43, "HISS": 0.54, "HSE06, relaxed": 0.76}, {"member": "cell 4, site 80", "note": "Its defect led to a lower form of the cell. Its trapped form is shallow in r²SCAN.", "r²SCAN": 0.77, "HSE06": 0.68, "DD-PBE0": 0.37, "HISS": 0.4, "HSE06, relaxed": 0.62}, {"member": "cell 5, site 151", "note": "Its trapped form is shallow in r²SCAN.", "r²SCAN": 1.17, "HSE06": 0.95, "DD-PBE0": 0.6, "HISS": 0.68, "HSE06, relaxed": 0.92}, {"member": "cell 5, site 72", "note": "Its trapped form is shallow in r²SCAN.", "r²SCAN": 1.2, "HSE06": 0.97, "DD-PBE0": 0.61, "HISS": 0.64, "HSE06, relaxed": 0.92}, {"member": "cell 5, site 95", "note": "Its trapped form is shallow in r²SCAN.", "r²SCAN": 1.24, "HSE06": 1.09, "DD-PBE0": 0.74, "HISS": 0.85, "HSE06, relaxed": 1.04}, {"member": "cell 5, site 96", "r²SCAN": 1.06, "HSE06": 0.85, "HSE06, relaxed": 0.81}, {"member": "cell 6, site 136", "note": "Its trapped form is shallow in r²SCAN.", "r²SCAN": 0.8, "HSE06": 0.62, "DD-PBE0": 0.26, "HSE06, relaxed": 0.58}, {"member": "cell 6, site 152", "r²SCAN": 0.89, "HSE06": 0.71, "DD-PBE0": 0.35, "HISS": 0.45, "HSE06, relaxed": 0.65}, {"member": "cell 6, site 86", "r²SCAN": 0.97, "HSE06": 0.87, "DD-PBE0": 0.51, "HISS": 0.54, "HSE06, relaxed": 0.82}, {"member": "cell 6, site 97", "r²SCAN": 1.23, "HSE06": 1.0, "DD-PBE0": 0.64, "HISS": 0.68, "HSE06, relaxed": 0.95}]}, {"quantity": "the formation energy at charge +1, in eV"}, {"quantity": "the formation energy at charge −1, in eV"}, {"quantity": "the level (+1/−1) from the conduction edge with H⁻ alone at −1, in eV", "methods_and_checks": ["Plane-wave PAW DFT, in periodic amorphous cells of about 72 metal atoms that a learned potential quenched and r²SCAN relaxed. r²SCAN found the structures, and the hybrids are single points there. DD-PBE0 has 1/ε∞ of exact exchange, and HISS is a double range-separated hybrid. \"HSE06, relaxed\" is no single point, but has each structure converged again in HSE06. At each charge DFT relaxed starting structures about the site, and for a full shell that stayed there a learned potential proposed more. The lowest form at the site was taken, which needn't be the lowest in the cell. Where hops were searched, it then settled, step by step, into any lower minimum that it reaches with its electrons kept, either over less than 0.2 eV or, if that minimum is no hop away, by a way no higher than its lowest hop. Values are for the settled form unless they say otherwise. H was searched throughout one sphere, of radius 3.5 Å about an O, so its forms lie at different places. At +1 it's a hydroxyl. At −1 it was searched as H⁻ on metal, and separately as a hydroxyl beside two electrons that metals trap within 4.2 Å of the H, and a level takes the lower of those in each method unless it says otherwise. That second search mostly began by drawing two metals together as the O between them made way. It had no learned potential, hops or settling, so how fast its form arises is unknown, and charge 0 wasn't started from it. A formation energy has the Fermi level at the conduction edge, counts O from ½O₂ and H from ½H₂ at rest, and has Kumagai and Oba's correction for a charge's images. A level (q/q′) is the Fermi level at which those charges tie. Levels are counted from the same method's conduction edge in the perfect cell, with its atoms at rest, so a negative one is in the gap and a positive one in the band. A site that has no such form, as one that traps nothing, has no value. From each method's conduction edge, 29 levels lay on average 0.57 eV higher in r²SCAN than in the RPA with G₀W₀'s edge, and 0.40 higher in HSE06 (19 and 14% of G₀W₀'s gap). DD-PBE0's and HISS's differed from the RPA's by 2 and 5% of it (root mean squares), though their gaps are 17% wider. In a larger sample r²SCAN's offset from the RPA was about 60% greater in Ga₂O₃ than in In-rich films, and HSE06's 35% (from seven and eight levels), so both probably understate a fall in levels with Ga. Shallow forms may ionise in a larger cell, and are commonest in films with little Ga. We found no measured thermodynamic level or formation energy of this defect in an amorphous film, so those and their trends with composition are unchecked. r²SCAN and HSE06 make H a shallow donor in crystalline ZnO, In₂O₃ and β-Ga₂O₃, as H or muonium is observed to be, while DD-PBE0 and HISS put its (+1/−1) level 0.3 eV under β-Ga₂O₃'s conduction edge. In dense amorphous InGaZnO₄ each method makes the lowest H⁺ stabler than the lowest H⁻ up to the conduction edge, in all eight cells, and in HSE06 no neutral atom was stable at any of 58 sites, as measured carriers and muons imply. A hydroxyl beside two trapped electrons, which was searched after that check, is stabler than the cell's lowest H⁺ at the edge in one of them in DD-PBE0 and HISS, and in none in r²SCAN or HSE06. With no bar set, H⁻'s filled level there (at the 50 or so sites where it stood out from the valence band) was on average 27% shallower in HSE06 than a measured state that grows with H but may be OH's, and 3 to 6% deeper in HISS and DD-PBE0. Five of hydrogen's harmonic wavenumbers in crystalline ZnO and In₂O₃ were 5.3% from measured ones in r²SCAN (root mean square, with the stretches' anharmonicity taken out), which just misses our bar of 5%. HSE06's gap of amorphous InGaZnO₄ is 21% under measured ones, and DD-PBE0's and HISS's are 8 to 9% over."], "members": [{"member": "cell 1, site 120", "r²SCAN": 1.26, "HSE06": 1.14, "DD-PBE0": 0.79, "HISS": 0.88, "HSE06, relaxed": 1.12}, {"member": "cell 1, site 121", "r²SCAN": 1.37, "HSE06": 1.19, "DD-PBE0": 0.82, "HISS": 0.78}, {"member": "cell 1, site 167", "r²SCAN": 1.39, "HSE06": 1.25, "DD-PBE0": 0.89, "HISS": 0.97, "HSE06, relaxed": 1.21}, {"member": "cell 1, site 87", "r²SCAN": 1.34, "HSE06": 1.23, "DD-PBE0": 0.87, "HISS": 0.94, "HSE06, relaxed": 1.19}, {"member": "cell 2, site 107", "r²SCAN": 1.06, "HSE06": 0.95, "DD-PBE0": 0.58, "HISS": 0.61, "HSE06, relaxed": 0.91}, {"member": "cell 2, site 113", "r²SCAN": 1.43, "HSE06": 1.28, "DD-PBE0": 0.92, "HISS": 0.93, "HSE06, relaxed": 1.24}, {"member": "cell 2, site 73", "r²SCAN": 1.09, "HSE06": 0.96, "DD-PBE0": 0.59, "HISS": 0.6, "HSE06, relaxed": 0.92}, {"member": "cell 2, site 78", "r²SCAN": 1.49, "HSE06": 1.34, "DD-PBE0": 0.97, "HISS": 0.99, "HSE06, relaxed": 1.3}, {"member": "cell 3, site 123", "note": "Its defect led to a lower form of the cell.", "r²SCAN": 0.88, "HSE06": 0.67, "DD-PBE0": 0.29, "HISS": 0.24, "HSE06, relaxed": 0.63}, {"member": "cell 3, site 147", "r²SCAN": 0.79, "HSE06": 0.58, "DD-PBE0": 0.19, "HISS": 0.07, "HSE06, relaxed": 0.54}, {"member": "cell 3, site 149", "r²SCAN": 0.76, "HSE06": 0.62, "HISS": 0.27}, {"member": "cell 3, site 76", "r²SCAN": 1.32, "HSE06": 1.13, "DD-PBE0": 0.77, "HISS": 0.8, "HSE06, relaxed": 1.11}, {"member": "cell 4, site 127", "r²SCAN": 1.11, "HSE06": 1.01, "DD-PBE0": 0.65, "HISS": 0.72, "HSE06, relaxed": 0.97}, {"member": "cell 4, site 132", "r²SCAN": 1.32, "HSE06": 1.15, "DD-PBE0": 0.78, "HISS": 0.78, "HSE06, relaxed": 1.12}, {"member": "cell 4, site 166", "r²SCAN": 1.05, "HSE06": 0.9, "DD-PBE0": 0.53, "HISS": 0.57, "HSE06, relaxed": 0.87}, {"member": "cell 4, site 80", "note": "Its defect led to a lower form of the cell.", "r²SCAN": 0.93, "HSE06": 0.77, "DD-PBE0": 0.4, "HISS": 0.4, "HSE06, relaxed": 0.74}, {"member": "cell 5, site 151", "r²SCAN": 1.41, "HSE06": 1.24, "DD-PBE0": 0.87, "HISS": 0.88, "HSE06, relaxed": 1.21}, {"member": "cell 5, site 72", "r²SCAN": 1.01, "HSE06": 0.88, "DD-PBE0": 0.52}, {"member": "cell 5, site 95", "r²SCAN": 1.53, "HSE06": 1.38, "DD-PBE0": 1.02, "HISS": 1.06, "HSE06, relaxed": 1.35}, {"member": "cell 5, site 96", "r²SCAN": 1.25, "HSE06": 1.09, "DD-PBE0": 0.72, "HISS": 0.71, "HSE06, relaxed": 1.05}, {"member": "cell 6, site 136", "r²SCAN": 0.98, "HSE06": 0.88, "DD-PBE0": 0.51, "HISS": 0.55, "HSE06, relaxed": 0.8}, {"member": "cell 6, site 152", "r²SCAN": 1.05, "HSE06": 0.89, "DD-PBE0": 0.52, "HISS": 0.55}, {"member": "cell 6, site 86", "r²SCAN": 1.21, "HSE06": 1.08, "DD-PBE0": 0.71, "HISS": 0.75, "HSE06, relaxed": 1.02}, {"member": "cell 6, site 97", "r²SCAN": 1.38, "HSE06": 1.22, "DD-PBE0": 0.85, "HISS": 0.89, "HSE06, relaxed": 1.15}]}, {"quantity": "the formation energy at charge −1 with H⁻ alone, in eV"}, {"quantity": "the energy at charge −1 of the hydroxyl beside trapped electrons, over H⁻'s, in eV", "methods_and_checks": ["Plane-wave PAW DFT, in periodic amorphous cells of about 72 metal atoms that a learned potential quenched and r²SCAN relaxed. r²SCAN found the structures, and the hybrids are single points there. DD-PBE0 has 1/ε∞ of exact exchange, and HISS is a double range-separated hybrid. \"HSE06, relaxed\" is no single point, but has each structure converged again in HSE06. At each charge DFT relaxed starting structures about the site, and for a full shell that stayed there a learned potential proposed more. The lowest form at the site was taken, which needn't be the lowest in the cell. Where hops were searched, it then settled, step by step, into any lower minimum that it reaches with its electrons kept, either over less than 0.2 eV or, if that minimum is no hop away, by a way no higher than its lowest hop. Values are for the settled form unless they say otherwise. H was searched throughout one sphere, of radius 3.5 Å about an O, so its forms lie at different places. At +1 it's a hydroxyl. At −1 it was searched as H⁻ on metal, and separately as a hydroxyl beside two electrons that metals trap within 4.2 Å of the H, and a level takes the lower of those in each method unless it says otherwise. That second search mostly began by drawing two metals together as the O between them made way. It had no learned potential, hops or settling, so how fast its form arises is unknown, and charge 0 wasn't started from it. A formation energy has the Fermi level at the conduction edge, counts O from ½O₂ and H from ½H₂ at rest, and has Kumagai and Oba's correction for a charge's images. A level (q/q′) is the Fermi level at which those charges tie. Levels are counted from the same method's conduction edge in the perfect cell, with its atoms at rest, so a negative one is in the gap and a positive one in the band. A site that has no such form, as one that traps nothing, has no value. From each method's conduction edge, 29 levels lay on average 0.57 eV higher in r²SCAN than in the RPA with G₀W₀'s edge, and 0.40 higher in HSE06 (19 and 14% of G₀W₀'s gap). DD-PBE0's and HISS's differed from the RPA's by 2 and 5% of it (root mean squares), though their gaps are 17% wider. In a larger sample r²SCAN's offset from the RPA was about 60% greater in Ga₂O₃ than in In-rich films, and HSE06's 35% (from seven and eight levels), so both probably understate a fall in levels with Ga. Shallow forms may ionise in a larger cell, and are commonest in films with little Ga. We found no measured thermodynamic level or formation energy of this defect in an amorphous film, so those and their trends with composition are unchecked. r²SCAN and HSE06 make H a shallow donor in crystalline ZnO, In₂O₃ and β-Ga₂O₃, as H or muonium is observed to be, while DD-PBE0 and HISS put its (+1/−1) level 0.3 eV under β-Ga₂O₃'s conduction edge. In dense amorphous InGaZnO₄ each method makes the lowest H⁺ stabler than the lowest H⁻ up to the conduction edge, in all eight cells, and in HSE06 no neutral atom was stable at any of 58 sites, as measured carriers and muons imply. A hydroxyl beside two trapped electrons, which was searched after that check, is stabler than the cell's lowest H⁺ at the edge in one of them in DD-PBE0 and HISS, and in none in r²SCAN or HSE06. With no bar set, H⁻'s filled level there (at the 50 or so sites where it stood out from the valence band) was on average 27% shallower in HSE06 than a measured state that grows with H but may be OH's, and 3 to 6% deeper in HISS and DD-PBE0. Five of hydrogen's harmonic wavenumbers in crystalline ZnO and In₂O₃ were 5.3% from measured ones in r²SCAN (root mean square, with the stretches' anharmonicity taken out), which just misses our bar of 5%. HSE06's gap of amorphous InGaZnO₄ is 21% under measured ones, and DD-PBE0's and HISS's are 8 to 9% over."], "members": [{"member": "cell 1, site 120", "note": "Its trapped form is shallow in r²SCAN.", "r²SCAN": -0.08, "HSE06": -0.04, "DD-PBE0": 0.03, "HISS": 0.29, "HSE06, relaxed": -0.12}, {"member": "cell 1, site 121", "r²SCAN": -0.58, "HSE06": -0.63, "DD-PBE0": -0.61, "HISS": -0.36, "HSE06, relaxed": -0.64}, {"member": "cell 1, site 167", "note": "Its trapped form is shallow in r²SCAN.", "r²SCAN": -0.37, "DD-PBE0": -0.47, "HISS": -0.43, "HSE06, relaxed": -0.45}, {"member": "cell 1, site 87", "note": "Its trapped form is shallow in r²SCAN.", "r²SCAN": -0.43, "HSE06": -0.49, "DD-PBE0": -0.47, "HISS": -0.38, "HSE06, relaxed": -0.5}, {"member": "cell 2, site 107", "note": "Its trapped form is shallow in r²SCAN.", "r²SCAN": -0.2, "HSE06": -0.29, "HISS": -0.05, "HSE06, relaxed": -0.28}, {"member": "cell 2, site 113", "r²SCAN": -0.76, "HSE06": -0.88, "DD-PBE0": -0.86, "HISS": -0.74, "HSE06, relaxed": -0.87}, {"member": "cell 2, site 73", "note": "Its trapped form is shallow in r²SCAN.", "r²SCAN": -0.43, "HSE06": -0.45, "DD-PBE0": -0.42, "HISS": -0.3}, {"member": "cell 2, site 78", "note": "Its trapped form is shallow in r²SCAN.", "r²SCAN": -1.02, "HSE06": -1.14, "DD-PBE0": -1.13, "HSE06, relaxed": -1.14}, {"member": "cell 3, site 123", "note": "Its defect led to a lower form of the cell. Its trapped form is shallow in r²SCAN.", "r²SCAN": -0.59, "HSE06": -0.83, "HSE06, relaxed": -0.83}, {"member": "cell 3, site 147", "note": "Its trapped form is shallow in r²SCAN.", "r²SCAN": -0.12, "HSE06": -0.17, "DD-PBE0": -0.12, "HISS": 0.1, "HSE06, relaxed": -0.19}, {"member": "cell 3, site 149", "note": "Its trapped form is shallow in r²SCAN.", "r²SCAN": 0.08, "HSE06": 0.03, "DD-PBE0": 0.07, "HISS": 0.26, "HSE06, relaxed": 0.04}, {"member": "cell 3, site 76", "r²SCAN": -1.01, "HSE06": -0.98, "DD-PBE0": -0.96, "HSE06, relaxed": -0.99}, {"member": "cell 4, site 127", "note": "Its trapped form is shallow in r²SCAN.", "r²SCAN": 0.58}, {"member": "cell 4, site 132", "note": "Its trapped form is shallow in r²SCAN.", "r²SCAN": -0.82, "HSE06": -0.95, "DD-PBE0": -0.94, "HISS": -0.92, "HSE06, relaxed": -0.96}, {"member": "cell 4, site 166", "r²SCAN": -0.11, "HSE06": -0.22, "DD-PBE0": -0.2, "HISS": -0.05, "HSE06, relaxed": -0.22}, {"member": "cell 4, site 80", "note": "Its defect led to a lower form of the cell. Its trapped form is shallow in r²SCAN.", "r²SCAN": -0.32, "HSE06": -0.19, "DD-PBE0": -0.05, "HSE06, relaxed": -0.26}, {"member": "cell 5, site 151", "note": "Its trapped form is shallow in r²SCAN.", "r²SCAN": -0.47, "HSE06": -0.57, "DD-PBE0": -0.53, "HISS": -0.41, "HSE06, relaxed": -0.58}, {"member": "cell 5, site 72", "note": "Its trapped form is shallow in r²SCAN.", "r²SCAN": -0.28, "HSE06": -0.47, "DD-PBE0": -0.45, "HISS": -0.42}, {"member": "cell 5, site 95", "note": "Its trapped form is shallow in r²SCAN.", "HSE06": -0.59, "HISS": -0.37, "HSE06, relaxed": -0.63}, {"member": "cell 5, site 96", "r²SCAN": -0.73, "HSE06": -0.85, "HISS": -0.79, "HSE06, relaxed": -0.85}, {"member": "cell 6, site 136", "note": "Its trapped form is shallow in r²SCAN.", "r²SCAN": -0.37, "HSE06": -0.51, "DD-PBE0": -0.49, "HISS": -0.44}, {"member": "cell 6, site 152", "HSE06": -0.37, "DD-PBE0": -0.34, "HISS": -0.18, "HSE06, relaxed": -0.38}, {"member": "cell 6, site 86", "r²SCAN": -0.49, "HSE06": -0.42, "DD-PBE0": -0.39, "HISS": -0.2, "HSE06, relaxed": -0.4}, {"member": "cell 6, site 97", "r²SCAN": -0.45, "HSE06": -0.55, "DD-PBE0": -0.55, "HISS": -0.54, "HSE06, relaxed": -0.55}]}, {"quantity": "the barrier of the lowest hop found at charge −1 (H moves among the metals), in eV"}, {"quantity": "the barrier of the lowest hop found at charge −1 (from H on metal to a hydroxyl), in eV"}, {"quantity": "the barrier of the lowest hop found at charge +1 (the proton moves to another O), in eV"}]}